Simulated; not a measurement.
{"formula": "CaU2O7", "space_group": "R-3m", "property": "refractive index and optical absorption", "method": {"name": "r²SCAN by independent particles, moved to HSE06's gap, without excitons, local fields, phonons or spin–orbit coupling", "program": "dft", "known_error": "In our tests on 54 crystals with direct gaps over 1.2 eV, it missed the refractive index measured below the gap by 3% on average, while Abbe numbers were about a quarter too high, and absorption near the edge was often only half the measured."}, "notes": ["With an empty 5f shell, the real absorption can begin far under HSE06's gap. UO₃'s begins about 1 eV under it (Wei et al., Chem. Sci. 16, 6744, 2025), and uranyl salts absorb from 2.5 eV (Skrodzki et al., Sci. Rep. 8, 11629, 2018), though our HSE06 gives UO₂F₂ a gap of 5.0 eV. If p, d or f levels of uranium form a band edge, spin–orbit coupling mixes them, which can brighten a weak or forbidden transition, though not one that parity forbids. r²SCAN misplaces the f levels of uranium, so the transitions from or to them are unreliable.", "The onsets share the error of HSE06's gap. In our three tests on gaps that end in an empty f level, HSE06 without spin–orbit coupling lay 0 to 1.1 eV above the measured optical gap.", "Coordinates of k are in the reciprocal axes of the conventional cell.", "The remaining notes are on the crystal's structure and ground state.", "Where empty 5f levels set the gap, that in r²SCAN can be far narrower than a hybrid functional's, and we haven't tested it against measurement.", "With spin–orbit coupling a gap in r²SCAN is usually too narrow, so it needn't be nearer the real one than the gap without."], "caution": "Some of these results are doubtful; see the notes after them.", "structure": {"cell": {"a": 3.829, "c": 30.154}, "sites": [["Ca", "3a", 0, 0, 0], ["U", "6c", 0, 0, 0.4319], ["O", "3b", 0, 0, 0.5], ["O", "6c", 0, 0, 0.0806], ["O", "6c", 0, 0, 0.2202], ["O", "6c", 0, 0, 0.3662]], "relaxed_in": "r²SCAN", "starting_structure": "a calculated one from the Alexandria database"}, "values": {"refractive_index_at_long_wavelengths": 2.47, "electronic_permittivity": 6.08, "refractive_index_at_589_nm": 2.62, "refractive_index_at_589_nm_by_polarisation": {"across c": 2.67, "along c": 2.54}, "birefringence_at_long_wavelengths": 0.058, "birefringence_at_589_nm": 0.128, "abbe_number": 11, "onset_of_direct_absorption_at_1_per_μm_eV": 3.62, "onset_above_band_gap_eV": 0.28, "onset_of_direct_absorption_at_10_per_μm_eV": 3.62, "direct_absorption_at_589_nm_per_μm": 0, "efficiency_of_an_ideal_solar_cell_0.5_μm_thick_by_direct_absorption_percent": 0.8}, "ground_state": {"method": "r²SCAN", "program": "dft", "energy_above_hull_meV_per_atom": 33, "magnetic_order": "none"}, "notes_on_the_results": {"notes": ["Every transition is moved up by 1.18 eV, which makes the least direct gap 3.62 eV, as in HSE06. The band gap in HSE06 is 3.34 eV, and without phonons nothing is absorbed between the two.", "The transition across r²SCAN's least direct gap, at a point near k = (0, 0.31, 0.44), is forbidden or nearly so: its Kane energy 2|p|²/m is under 0.01 eV. No transition at that point up to 3.0 eV higher has a mean Kane energy of 1 eV. But absorption is strong just above that gap, so the transition across the least direct gap doesn't describe the edge.", "Up to 11 eV, the mean ε₂, smoothed by 0.1 eV, has peaks of 11 at 4.2 eV, 7.0 at 5.2 eV, 5.7 at 8.0 eV and 3.8 at 9.1 eV.", "Spin–orbit coupling, which is left out, narrows the least direct gap by 0.21 eV, and may move the onsets by as much."]}, "run_times": {"this_property": ["HSE06 single point with band energies (10 atoms, 100 k-points, bands at 5 k-points): 53 s on 16 vCPUs (Intel Xeon).", "r²SCAN single point with independent-particle optics (10 atoms, 169 k-points, 98 bands, k·p interpolation between the k-points): 66 s on 4 vCPUs (Intel Xeon).", "r²SCAN single point with independent-particle optics (10 atoms, 169 k-points, 1 k-point for the optics, 44 empty bands): 22 s on 4 vCPUs (Intel Xeon).", "Together these used 20 vCPU-minutes."]}}